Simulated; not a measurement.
{"formula": "BaPdAuIn2", "space_group": "P4/nmm", "property": "surface energy and work function", "of": {"face": "(0 0 1)", "terminations": ["half a plane of Ba, with In at 1.42 Å beneath it as cut", "half a plane of Ba, with Au at 1.37 Å beneath it as cut"]}, "method": {"name": "r²SCAN on a slab", "program": "dft", "known_error": "In our r²SCAN tests, work functions were 0.2 eV too low on average and up to 0.7 (37 faces of 16 crystals), and five elements' mean surface energies within 21% of measurement; compounds' are untested."}, "notes": ["The surface stress is rough: in our test on one face of a metal, it went from 0.8 to 1.9 N/m with the mesh and the thickness.", "The cut leaves half of one plane on each side, and a face that ends in a whole plane can have very different values.", "The cut breaks 19.3 Ba–In (3.69 to 3.82 Å), 8.6 Ba–Au (3.68 Å), 8.6 Ba–Pd (3.56 Å) and 4.3 Au–In (2.79 Å) bonds per nm², for the two new faces together.", "The slab's two sides differ, so its energy and stress are their means, and any pair of numbers is in the order of the terminations.", "The slab is bare and stoichiometric. A learned potential (PET-OMat) chose its cut and starting positions, from which r²SCAN relaxed it, with its middle held. A reconstruction may have been missed, and no other thickness was tried.", "The values leave out spin–orbit coupling."], "structure": {"origin_choice": 2, "cell": {"a": 4.823, "c": 10.995}, "sites": [["Ba", "2c", 0.25, 0.25, 0.2385], ["Pd", "2a", 0.75, 0.25, 0], ["Au", "2c", 0.25, 0.25, 0.6369], ["In", "2b", 0.75, 0.25, 0.5], ["In", "2c", 0.25, 0.25, 0.8909]], "relaxed_in": "r²SCAN", "starting_structure": "a calculated one from the Open Quantum Materials Database", "slab": {"atoms": 20, "thickness_A": 11.0, "surface_cell": {"a": 6.82, "b": 6.82, "gamma": 90.0}}}, "values": {"mean_surface_energy_J_per_m2": 0.78, "work_function_eV": [2.16, 1.87], "mean_tensile_surface_stress_averaged_over_directions_N_per_m": 0.4, "outer_atoms_move_out_from_slab_middle_A": [{"Ba": -0.26}, {"Ba": -0.28}]}, "ground_state": {"method": "r²SCAN", "program": "dft", "energy_above_hull_meV_per_atom": 2, "magnetic_order": "none"}, "notes_on_the_results": {"notes": ["Another cut of this face gives 0.84 J/m², as the mean of its two sides."]}, "run_times": {"this_property": ["The learned potential PET-OMat, first guess at the structure, which DFT may not use (10 atoms): 14 s on 4 vCPUs (AMD EPYC).", "The learned potential PET-OMat, screening and relaxations of candidate slabs, 4 runs (at most 112 atoms): from 32 s (1 face) to 4.8 min (13 faces) on 16 vCPUs, summing to 7.3 min.", "r²SCAN relaxation in a fixed cell, 5 runs (cell with vacuum): from 17 s (10 atoms, 64 k-points, 4 steps) to 57 s (30 atoms, 24 k-points, 4 steps) on 16 vCPUs (AMD EPYC), summing to 3.4 min.", "r²SCAN single point, 8 runs: from 15 s (10 atoms, 864 k-points) to 60 s (30 atoms, 60 k-points, cell with vacuum) on 16 vCPUs (AMD EPYC), summing to 4.3 min.", "r²SCAN single point (10 atoms, 144 k-points, cell with vacuum): 25 s on 4 vCPUs (Intel Xeon).", "Together these used 4.0 vCPU-hours.", "These runs were for 5 cuts of its faces together."]}}